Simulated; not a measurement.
{"formula": "NaAgMn2Cl6", "space_group": "R3", "property": "orbital make-up of the electronic states", "method": {"name": "r²SCAN+U (U = 1.7 eV on Mn), with Löwdin's projections of the states", "program": "our DFT code", "known_error": "In our tests on eleven compounds of Cr to Ni, VASP's U, which acts on other orbitals than our DFT code's, gave the d states 1 to 9 points more of the valence edge, in one made the lowest empty state another band's, and moved the d states' centre up by up to 0.4 eV and the anion's p down by up to 0.6 in the five where those were compared, while another choice of orbitals often changes a share by 10 to 60% of itself."}, "notes": ["Our DFT code projects the states on free atoms' orbitals, made orthogonal by Löwdin's method, and our own script averages over energy, so counts and shares are approximate.", "A shell's centre is the mean energy of the middle 80% of its filled states, over all its element's atoms, and its marks are the means around their 10% and 90% points. Its count includes its share of the bonds, so a formally empty shell has one too.", "Energies are from the valence-band top, and states are counted down to −12 eV, or −17 for Cl 3p. A shell may have gaps between its marks, so its centre is a mean and needn't be a level. Weight in a distant band can pull a mark far out, and the centre too.", "The U lowers the filled states of the shell that it acts on and raises the empty ones, so these figures depend on its size.", "The shares of the highest filled and the lowest empty state are means over any states that are degenerate with them. Those within 0.3 eV can differ, since a flatter band nearby can outweigh that state.", "The remaining notes are on the crystal's structure and ground state.", "In our tests on five chlorides and bromides, the gap in r²SCAN with a U was up to 1.5 eV too narrow.", "r²SCAN+U can choose the wrong magnetic order, or give one to a crystal that really has none."], "caution": "Some of these results are doubtful; see the notes after them.", "structure": {"cell": {"a": 6.692, "c": 17.576}, "sites": [["Na", "3a", 0, 0, 0], ["Ag", "3a", 0, 0, 0.4892], ["Mn", "3a", 0, 0, 0.205], ["Mn", "3a", 0, 0, 0.7015], ["Cl", "9b", 0.048, 0.3415, 0.7796], ["Cl", "9b", 0.0501, 0.7076, 0.2791]], "relaxed_in": "r²SCAN+U (U = 1.7 eV on Mn)", "starting_structure": "a calculated one from the Alexandria database"}, "values": {"filled_shells": {"Ag 4d": {"electrons_per_atom": 9.9, "centre_eV": -1.3, "lower_mark_eV": -2.9, "upper_mark_eV": -0.2}, "Mn 3d": {"electrons_per_atom": 5.2, "centre_eV": -2.98, "lower_mark_eV": -4.2, "upper_mark_eV": -0.9}, "Cl 3p": {"electrons_per_atom": 5.7, "centre_eV": -2.45, "lower_mark_eV": -4.2, "upper_mark_eV": -0.7}}, "shares_within_0.3_eV_of_the_valence_band_top_percent": {"Ag 4d": 49, "Cl 3p": 46, "Mn 3d": 4, "the rest": 1}, "shares_within_0.3_eV_of_the_conduction_band_bottom_percent": {"Mn 3d": 9, "Cl 3p": 5, "the rest": 86}, "shares_of_the_highest_filled_state_percent": {"Cl 3p": 52, "Ag 4d": 42, "Mn 3d": 5, "the rest": 1}, "shares_of_the_lowest_empty_state_percent": {"Cl 3p": 3, "Mn 3d": 1, "the rest": 96}}, "ground_state": {"method": "r²SCAN+U", "program": "our DFT code", "energy_above_hull_meV_per_atom": 20, "magnetic_order": "ferrimagnetic"}, "notes_on_the_results": {"notes": ["The rest of the states lies in shells that aren't named, such as most elements' outer s, or in no orbital, as between the atoms. At the conduction-band bottom it is so large that the named shells are a poor description. Most metals' empty p shells aren't projected on, so their neighbours' counts and shares take in part of that weight.", "The remaining notes are on the crystal's structure and ground state.", "Its opposed Mn moments are equal, as in an antiferromagnet, and it counts as ferrimagnetic only because no symmetry relates their sites."]}, "run_times": {"this_property": ["Our DFT code, r²SCAN+U single point with density of states (10 atoms, 5×5×5 k-mesh, 10×10×10 k-mesh for the density of states, spin-polarised): 33 s on 16 vCPUs (AMD EPYC)."]}}